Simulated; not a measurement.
{"formula": "ZrP2S6", "space_group": "Fdd2", "property": "infrared spectrum", "method": {"name": "r²SCAN+rVV10, from the harmonic vibrations at Γ and the Born charges, with the response to a field in r²SCAN", "program": "dft", "known_error": "In our tests of r²SCAN on 200 measured infrared and Raman lines of 41 crystals, half of the frequencies were within 1.6% and nine in ten within 7%, soft ones worst, but no intensity was compared with a measurement."}, "notes": ["By symmetry, the optical modes are 13A2, seen in Raman spectra alone; and 12A1 + 13B1 + 13B2, seen in both Raman and infrared spectra.", "Only a few kinds of bond are examined in naming a mode's motion, so it may also stretch others.", "The lines are at their harmonic, transverse frequencies. Stability away from Γ wasn't calculated. Intensities are areas, averaged over directions and for a mole of the formula as it's written. A relative one has the largest as 100, and is null where symmetry forbids the line. Brackets give the direction of the field that is absorbed. Only the main shares of the kinetic energy are given.", "The remaining notes are on the crystal's structure and ground state.", "The gap in r²SCAN+rVV10 is typically 20 to 30% too narrow, by our tests."], "caution": "Some of these results are doubtful; see the notes after them.", "structure": {"cell": {"a": 7.651, "b": 11.427, "c": 21.806}, "sites": [["Zr", "8a", 0, 0, 0], ["P", "16b", 0.1116, 0.062, 0.1613], ["S", "16b", 0.0148, 0.2229, 0.9844], ["S", "16b", 0.006, 0.224, 0.1696], ["S", "16b", 0.0116, 0.2762, 0.3316]], "relaxed_in": "r²SCAN+rVV10", "starting_structure": "a guess, made by putting other elements into another crystal's structure, and relaxing or resizing it with learned potentials"}, "values": {"infrared_active_lines": 38, "strongest_line_cm-1": 580, "its_intensity_km_per_mol": 638, "total_intensity_km_per_mol": 3909, "highest_polar_longitudinal_frequency_cm-1": 618, "lines": [{"frequency_cm-1": 27, "symmetry": "B2 (∥ b)", "relative_intensity": 0, "raman_active": true, "kinetic_energy": "S 68%, Zr 16%, P 16%"}, {"frequency_cm-1": 47, "symmetry": "B1 (∥ a)", "relative_intensity": 0, "raman_active": true, "kinetic_energy": "S 56%, Zr 27%, P 17%"}, {"frequency_cm-1": 67, "symmetry": "B2 (∥ b)", "relative_intensity": 0, "raman_active": true, "kinetic_energy": "S 65%, Zr 26%"}, {"frequency_cm-1": 72, "symmetry": "B1 (∥ a)", "relative_intensity": 0, "raman_active": true, "kinetic_energy": "S 96%", "motion": "turns P₂S₆ groups"}, {"frequency_cm-1": 79, "symmetry": "B1 (∥ a)", "relative_intensity": 2, "raman_active": true, "kinetic_energy": "S 55%, Zr 30%, P 15%"}, {"frequency_cm-1": 84, "symmetry": "A2", "relative_intensity": null, "raman_active": true, "kinetic_energy": "S 91%", "motion": "bends P₂S₆ groups"}, {"frequency_cm-1": 85, "symmetry": "A1 (∥ c)", "relative_intensity": 0, "raman_active": true, "kinetic_energy": "S 94%"}, {"frequency_cm-1": 87, "symmetry": "B2 (∥ b)", "relative_intensity": 0, "raman_active": true, "kinetic_energy": "S 80%", "motion": "bends P₂S₆ groups"}, {"frequency_cm-1": 123, "symmetry": "A2", "relative_intensity": null, "raman_active": true, "kinetic_energy": "S 75%, P 24%", "motion": "shifts P₂S₆ groups"}, {"frequency_cm-1": 123, "symmetry": "B1 (∥ a)", "relative_intensity": 0, "raman_active": true, "kinetic_energy": "S 59%, Zr 34%", "motion": "bends P₂S₆ groups"}, {"frequency_cm-1": 128, "symmetry": "A2", "relative_intensity": null, "raman_active": true, "kinetic_energy": "S 80%, Zr 18%", "motion": "bends P₂S₆ groups"}, {"frequency_cm-1": 129, "symmetry": "B2 (∥ b)", "relative_intensity": 8, "raman_active": true, "kinetic_energy": "S 48%, Zr 39%"}, {"frequency_cm-1": 132, "symmetry": "A1 (∥ c)", "relative_intensity": 0, "raman_active": true, "kinetic_energy": "S 97%", "motion": "bends P₂S₆ groups"}, {"frequency_cm-1": 149, "symmetry": "B2 (∥ b)", "relative_intensity": 0, "raman_active": true, "kinetic_energy": "S 87%", "motion": "bends P₂S₆ groups"}, {"frequency_cm-1": 150, "symmetry": "A2", "relative_intensity": null, "raman_active": true, "kinetic_energy": "S 55%, Zr 40%", "motion": "bends P₂S₆ groups"}, {"frequency_cm-1": 156, "symmetry": "B1 (∥ a)", "relative_intensity": 1, "raman_active": true, "kinetic_energy": "S 76%", "motion": "bends P₂S₆ groups"}, {"frequency_cm-1": 157, "symmetry": "A1 (∥ c)", "relative_intensity": 15, "raman_active": true, "kinetic_energy": "S 62%, Zr 35%"}, {"frequency_cm-1": 185, "symmetry": "A1 (∥ c)", "relative_intensity": 12, "raman_active": true, "kinetic_energy": "S 65%, P 30%", "motion": "bends P₂S₆ groups"}, {"frequency_cm-1": 188, "symmetry": "A2", "relative_intensity": null, "raman_active": true, "kinetic_energy": "S 77%, P 22%", "motion": "bends P₂S₆ groups"}, {"frequency_cm-1": 197, "symmetry": "A2", "relative_intensity": null, "raman_active": true, "kinetic_energy": "S 81%, P 17%", "motion": "bends P₂S₆ groups"}, {"frequency_cm-1": 210, "symmetry": "A1 (∥ c)", "relative_intensity": 0, "raman_active": true, "kinetic_energy": "S 75%, P 15%", "motion": "bends P₂S₆ groups"}, {"frequency_cm-1": 213, "symmetry": "B2 (∥ b)", "relative_intensity": 0, "raman_active": true, "kinetic_energy": "S 57%, P 31%", "motion": "bends P₂S₆ groups"}, {"frequency_cm-1": 213, "symmetry": "B1 (∥ a)", "relative_intensity": 0, "raman_active": true, "kinetic_energy": "S 69%, P 26%", "motion": "bends P₂S₆ groups"}, {"frequency_cm-1": 233, "symmetry": "B2 (∥ b)", "relative_intensity": 9, "raman_active": true, "kinetic_energy": "S 64%, P 19%, Zr 17%"}, {"frequency_cm-1": 236, "symmetry": "B1 (∥ a)", "relative_intensity": 10, "raman_active": true, "kinetic_energy": "S 51%, Zr 30%, P 19%"}, {"frequency_cm-1": 253, "symmetry": "A1 (∥ c)", "relative_intensity": 62, "raman_active": true, "kinetic_energy": "S 91%", "motion": "bends P₂S₆ groups"}, {"frequency_cm-1": 266, "symmetry": "B1 (∥ a)", "relative_intensity": 3, "raman_active": true, "kinetic_energy": "S 80%", "motion": "bends P₂S₆ groups"}, {"frequency_cm-1": 277, "symmetry": "A2", "relative_intensity": null, "raman_active": true, "kinetic_energy": "S 89%", "motion": "bends P₂S₆ groups"}, {"frequency_cm-1": 278, "symmetry": "B2 (∥ b)", "relative_intensity": 25, "raman_active": true, "kinetic_energy": "S 75%, Zr 22%", "motion": "stretches Zr–S"}, {"frequency_cm-1": 284, "symmetry": "A1 (∥ c)", "relative_intensity": 74, "raman_active": true, "kinetic_energy": "S 83%", "motion": "bends P₂S₆ groups"}, {"frequency_cm-1": 291, "symmetry": "B2 (∥ b)", "relative_intensity": 72, "raman_active": true, "kinetic_energy": "S 70%, P 27%", "motion": "bends P₂S₆ groups"}, {"frequency_cm-1": 293, "symmetry": "B1 (∥ a)", "relative_intensity": 36, "raman_active": true, "kinetic_energy": "S 68%, P 27%", "motion": "bends P₂S₆ groups"}, {"frequency_cm-1": 296, "symmetry": "A2", "relative_intensity": null, "raman_active": true, "kinetic_energy": "S 95%", "motion": "bends P₂S₆ groups"}, {"frequency_cm-1": 315, "symmetry": "B2 (∥ b)", "relative_intensity": 0, "raman_active": true, "kinetic_energy": "S 74%, Zr 17%", "motion": "bends P₂S₆ groups"}, {"frequency_cm-1": 316, "symmetry": "B1 (∥ a)", "relative_intensity": 6, "raman_active": true, "kinetic_energy": "S 77%, Zr 15%", "motion": "bends P₂S₆ groups"}, {"frequency_cm-1": 328, "symmetry": "A1 (∥ c)", "relative_intensity": 0, "raman_active": true, "kinetic_energy": "S 95%", "motion": "bends P₂S₆ groups"}, {"frequency_cm-1": 332, "symmetry": "A2", "relative_intensity": null, "raman_active": true, "kinetic_energy": "S 74%, Zr 23%", "motion": "bends P₂S₆ groups"}, {"frequency_cm-1": 389, "symmetry": "A1 (∥ c)", "relative_intensity": 18, "raman_active": true, "kinetic_energy": "S 81%, P 19%", "motion": "stretches P–P"}, {"frequency_cm-1": 392, "symmetry": "A2", "relative_intensity": null, "raman_active": true, "kinetic_energy": "S 84%, P 16%"}, {"frequency_cm-1": 447, "symmetry": "B1 (∥ a)", "relative_intensity": 7, "raman_active": true, "kinetic_energy": "S 80%, P 20%", "motion": "stretches P–S symmetrically"}, {"frequency_cm-1": 448, "symmetry": "B2 (∥ b)", "relative_intensity": 9, "raman_active": true, "kinetic_energy": "S 77%, P 22%", "motion": "stretches P–S symmetrically"}, {"frequency_cm-1": 553, "symmetry": "A1 (∥ c)", "relative_intensity": 52, "raman_active": true, "kinetic_energy": "P 72%, S 28%", "motion": "stretches P–S"}, {"frequency_cm-1": 562, "symmetry": "A2", "relative_intensity": null, "raman_active": true, "kinetic_energy": "P 76%, S 24%", "motion": "stretches P–S symmetrically"}, {"frequency_cm-1": 570, "symmetry": "B2 (∥ b)", "relative_intensity": 35, "raman_active": true, "kinetic_energy": "P 62%, S 38%", "motion": "stretches P–S antisymmetrically"}, {"frequency_cm-1": 570, "symmetry": "B1 (∥ a)", "relative_intensity": 7, "raman_active": true, "kinetic_energy": "P 61%, S 37%", "motion": "stretches P–S antisymmetrically"}, {"frequency_cm-1": 580, "symmetry": "A1 (∥ c)", "relative_intensity": 100, "raman_active": true, "kinetic_energy": "P 66%, S 32%", "motion": "stretches P–S antisymmetrically"}, {"frequency_cm-1": 594, "symmetry": "A1 (∥ c)", "relative_intensity": 27, "raman_active": true, "kinetic_energy": "P 60%, S 40%", "motion": "stretches P–S antisymmetrically"}, {"frequency_cm-1": 595, "symmetry": "A2", "relative_intensity": null, "raman_active": true, "kinetic_energy": "P 62%, S 38%", "motion": "stretches P–S antisymmetrically"}, {"frequency_cm-1": 600, "symmetry": "B1 (∥ a)", "relative_intensity": 10, "raman_active": true, "kinetic_energy": "P 57%, S 41%", "motion": "stretches P–S antisymmetrically"}, {"frequency_cm-1": 600, "symmetry": "B2 (∥ b)", "relative_intensity": 12, "raman_active": true, "kinetic_energy": "P 58%, S 41%", "motion": "stretches P–S antisymmetrically"}, {"frequency_cm-1": 619, "symmetry": "A2", "relative_intensity": null, "raman_active": true, "kinetic_energy": "P 62%, S 38%", "motion": "stretches P–S antisymmetrically"}]}, "ground_state": {"method": "r²SCAN+rVV10", "program": "dft", "energy_above_hull_meV_per_atom": 16, "magnetic_order": "none"}, "notes_on_the_results": {"notes": ["The Born charges, as means over directions and each element's atoms, are 4.32 for Zr, 2.23 for P and −1.46 for S. A line's dipole needn't follow from the mean Born charges, since their principal values run from 2.52 to 5.59 for Zr, from 0.88 to 4.26 for P and from −3.43 to −0.40 for S.", "The stiffness against its softest strain is too small, or too uncertain, to tell whether the structure is mechanically stable.", "The remaining notes are on the crystal's structure and ground state.", "The crystal lies 16 meV per atom above another structure of this formula, one from the Materials Project in space group P4_2/m."]}, "run_times": {"this_property": ["r²SCAN+rVV10 finite-difference Γ-point phonons with their ground state (18 atoms, 32 k-points): 78 s on 16 vCPUs (AMD EPYC).", "r²SCAN DFPT permittivity and Born charges with their ground state (18 atoms, 32 k-points, further k-points of its own for the field's response): 24 s on 16 vCPUs (AMD EPYC).", "Together these used 27 vCPU-minutes."]}}